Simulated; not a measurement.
{"formula": "K2Dy2NpSe6", "space_group": "C2/m", "property": "magnetic ground state among collinear orders", "method": {"name": "r²SCAN+rVV10", "program": "Our DFT code, and our DFT code for spin–orbit coupling", "known_error": "On compounds of Ce, Yb and the actinides in our tests, it told rightly whether a magnet has a net moment or is an antiferromagnet in 29 of 41, and gave moments to 30 of 43 that have no magnetic order."}, "notes": ["The moments are spins alone, and a site's is that within a sphere whose radius is about 0.4 of its atom's shortest bond.", "A label such as Se1 counts that element's sites, in the structure's order.", "The values with spin–orbit coupling rest on a further run, with no atom moved and the spins started along c. All the others leave it out. A small change in an actinide's spin doesn't show that the coupling matters little.", "Dy is calculated as trivalent, with its 4f electrons held in the core, so their moment and levels are left out. Its PAW file is pslibrary's, regenerated with an added f projector that was set by agreement with VASP.", "A partly filled 5f shell has several states in r²SCAN, and a calculation can end in one that is up to 0.1 eV per atom above the lowest, with another gap and another ranking of the magnetic orders.", "The moments on neptunium are the spins alone, without the orbital moment, which opposes the spin and is usually as large or larger. The real moments on neptunium, and their order, may be quite different, or they may vanish.", "r²SCAN puts the filled 5f levels of neptunium too high and the empty ones too low, so the real gap may be much wider than r²SCAN's.", "With spin–orbit coupling a gap in r²SCAN+rVV10 is usually too narrow, so it needn't be nearer the real one than the gap without.", "The nearest spins form triangles, whose three spins can't all be opposed. So a non-collinear order, which this search leaves out, may be lower."], "caution": "Some of these results are doubtful; see the notes after them.", "values": {"magnetic_order_without_4f_moments": "antiferromagnetic", "kind_of_order_is_decided_in_this_method": true, "net_moment_without_4f_moments_μB_per_formula_unit": 0.0, "site_moments_without_4f_moments_μB": {"Np": [3.05, -3.05], "Se1": [0.03, -0.03], "Se2": [0.03, -0.03]}, "with_spin_orbit": {"sizes_of_spin_moments_without_4f_moments_μB": {"Np": 2.87}}, "without_it_on_the_same_k_points": {"sizes_of_spin_moments_without_4f_moments_μB": {"Np": 3.04}}, "list_of_orders": [{"order": "the ground state's order (spins opposed in 2/3 of the Np–Np pairs at 7.15 Å and none at 8.04 Å)", "energy_meV_per_magnetic_atom": -1.4}, {"order": "spins opposed in 2/3 of the Np–Np pairs at 7.15 Å and all at 8.04 Å", "energy_meV_per_magnetic_atom": -1.2}, {"order": "spins opposed in none of the Np–Np pairs at 7.15 Å and all at 8.04 Å", "energy_meV_per_magnetic_atom": -0.1}, {"order": "parallel spins", "energy_meV_per_magnetic_atom": 0}]}, "structure": {"cell": {"a": 7.157, "b": 12.386, "c": 8.037, "beta": 107.44}, "sites": [["K", "4g", 0, 0.1683, 0], ["Dy", "4h", 0, 0.3334, 0.5], ["Np", "2c", 0, 0, 0.5], ["Se", "4i", 0.2613, 0, 0.2962], ["Se", "8j", 0.2338, 0.1651, 0.7041]], "relaxed_in": "r²SCAN+rVV10", "starting_structure": "a calculated one from the Alexandria database"}, "ground_state": {"method": "r²SCAN+rVV10", "program": "Our DFT code, and our DFT code for spin–orbit coupling", "energy_above_hull_meV_per_atom": 22}, "notes_on_the_results": {"notes": ["By their coarse meshes of k-points, the list's energies can be several meV off.", "Spins are opposed in 2/3 of the Np–Np pairs at 7.15 Å and in none at 8.04 Å. The spins form alternating (010) layers, 6.2 Å apart. With its spins parallel, the net moment is 3.00 μB per formula unit, which counts the spin outside the spheres too. The spins lie 7.2 Å or more apart and hardly couple, so they would be paramagnetic at all but the lowest temperatures.", "This is the lowest state found from six collinear starts. The list's distances and energies, per Np, are from rougher runs with fewer k-points, on the structure relaxed from parallel spins. With the full k-points, and relaxed only where that promised a gain, this state lies 1.1 meV per Np below parallel spins. Relaxing this order promised next to no gain, so its structure is the one to which the parallel start relaxed.", "The earlier builds can't add it with PAW files that hold 4f electrons in the core. The runs started from the ground state's moments, but not from its filling of the f orbitals, and may have ended in another. The two runs' gaps are 1.36 eV with the coupling and 1.54 eV without it, and the gap that is given adds that change to the ground state's own. The run with the coupling was started afresh, and also from the state without it. The starts ended within 0.1 meV per atom of each other, and the first is given."]}}